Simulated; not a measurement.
{"formula": "MnB4", "space_group": "Pnnm", "property": "surface energy and work function", "of": {"face": "(1 0 0)", "terminations": ["Mn, with B at 0.77 Å beneath it as cut", "B, with B at 0.31 Å and B at 0.45 Å beneath it as cut"]}, "method": {"name": "r²SCAN on a slab", "program": "dft", "known_error": "In our r²SCAN tests on four faces of Fe and Ni, work functions were 0.25 to 1.0 eV too low, and Fe's mean surface energy matched measurement; other magnets' are untested."}, "notes": ["The slab was started in the crystal's magnetic order, and no other was tried at the face.", "The surface stress is rough: in our test on one face of a metal, it went from 0.8 to 1.9 N/m with the mesh and the thickness.", "The moments are sizes, for each element's outermost atoms, however deep those lie. Each is within a sphere whose radius is about 0.4 of its atom's shortest bond, so a change in that bond at the face changes the value by that alone.", "The cut breaks 38.3 Mn–B (2.00 to 2.23 Å) and 19.1 B–B (1.86 to 2.07 Å) bonds per nm², for the two new faces together.", "The slab's two sides differ, so its energy and stress are their means, and any pair of numbers is in the order of the terminations.", "The slab is bare and stoichiometric. A learned potential (PET-OMat) chose its cut and starting positions, from which r²SCAN relaxed it, with its middle held. A reconstruction may have been missed, and no other thickness was tried.", "The remaining notes are on the crystal's structure and ground state.", "r²SCAN can give a metal moments that are too large, or that the real one lacks, and can choose the wrong order."], "structure": {"cell": {"a": 4.594, "b": 5.336, "c": 2.938}, "sites": [["Mn", "2a", 0, 0, 0], ["B", "4g", 0.1665, 0.3691, 0], ["B", "4g", 0.2345, 0.6835, 0]], "relaxed_in": "r²SCAN", "starting_structure": "a calculated one from the Materials Project", "slab": {"atoms": 30, "thickness_A": 13.8, "surface_cell": {"a": 2.94, "b": 5.34, "gamma": 90.0}}}, "values": {"mean_surface_energy_J_per_m2": 3.18, "work_function_eV": [4.02, 5.0], "mean_tensile_surface_stress_averaged_over_directions_N_per_m": 0.9, "outer_atoms_move_out_from_slab_middle_A": [{"Mn": 0.0}, {"B": -0.2}], "moment_within_spheres_of_topmost_atoms_μB": [{"Mn": 2.86}, {"Mn": 0.59}], "their_moment_within_spheres_in_the_crystal_μB": [{"Mn": 0.74}, {"Mn": 0.74}]}, "ground_state": {"method": "r²SCAN", "program": "dft", "energy_above_hull_meV_per_atom": 0, "magnetic_order": "antiferromagnetic"}, "notes_on_the_results": {"notes": ["Another cut of this face gives 3.13 J/m²."]}, "run_times": {"this_property": ["The learned potential PET-OMat, first guess at the structure, which DFT may not use (10 atoms): 7 s on 4 vCPUs (Intel Xeon).", "The learned potential PET-OMat, screening and relaxations of candidate slabs, 3 runs (at most 96 atoms): from 47 s (1 face) to 2.0 min (13 faces) on 16 vCPUs (Intel Xeon), summing to 3.6 min.", "r²SCAN relaxation in a fixed cell, with its SCF unconverged, 2 runs (spin-polarised, cell with vacuum): 5.3 min (60 atoms, 52 k-points) and 14 min (50 atoms, 49 k-points, 2 steps) on 16 vCPUs (AMD EPYC).", "r²SCAN relaxation in a fixed cell, 2 runs (spin-polarised, cell with vacuum, 8 steps): 21 min (60 atoms, 52 k-points) and 51 min (50 atoms, 49 k-points) on 32 vCPUs.", "r²SCAN relaxation in a fixed cell, 2 runs (spin-polarised, cell with vacuum): 9.3 min (30 atoms, 91 k-points, 11 steps) and 10 min (40 atoms, 49 k-points, 12 steps) on 16 vCPUs.", "r²SCAN single point, 8 runs (spin-polarised): from 45 s (10 atoms, 3,135 k-points) to 5.7 min (50 atoms, 110 k-points, cell with vacuum) on 16 vCPUs (AMD EPYC), summing to 19 min.", "Together these used 55 vCPU-hours.", "These runs were for 4 cuts of its faces together."]}}